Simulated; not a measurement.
{"property": "capture of carriers at a defect's level", "host": "α-Al₂O₃", "formula": "Al2O3", "space_group": "R-3c", "defect": "Y on a site of Al next to Y on a site of Al", "symbol": "Y_Al–Y_Al", "level": "(+2/+1)", "series": ["Capture at the levels of Y_Al–Y_Al in α-Al₂O₃", "Capture at the (+2/+1) level of Y_Al in α-Al₂O₃, alone and with a neighbouring defect"], "method": "Every value is calculated by DFT, and not measured, in our plane-wave PAW DFT code. Each is under its method's name: the screened hybrid HSE06; DD-r²SCAN, which is r²SCAN with a share of 1/ε∞ = 0.322 of unscreened exact exchange; the middle-range hybrid HISS; or plain r²SCAN, whose gap is too narrow. The cell has 190 sites, on r²SCAN's lattice, with one mean-value k-point and smooth cutoffs centred on 510 eV (HSE06 and HISS) and 540 eV (DD-r²SCAN and r²SCAN). Each charge's start came from a search of many sites, shapes and spins in r²SCAN and HSE06, on an earlier build. HSE06 relaxed those starts. To find two states that a downhill path joins, one charge's structure is then given the other charge and relaxed. Each method relaxed both states at those spins, and followed each along the line through the minima, with closed shells kept unpolarised. Lower electronic states were searched for at both minima's structures, and not at the other points. The points take a looser SCF tolerance than the default, which moved a test's energy by under 0.2 meV. Where the carrier leaves its orbital on the defect, the difference of the two curves is extended as a straight line. Levels have Kumagai and Oba's correction (Phys. Rev. B 89, 195205), and count from that method's own band edges. The ions beyond the cell are added, as a second vibration that a point charge displaces, to the relaxation energies, Huang–Rhys factors, light, barriers and cross-sections. Cross-sections follow Alkauskas, Yan and Van de Walle (Phys. Rev. B 90, 075202), on each method's anharmonic curves. All take HSE06's electron–phonon coupling with the bands within 26 meV of the edge, uncorrected for the cell's charge, and a point charge's Sommerfeld factor at HSE06's harmonic mean mass. That analysis is by our own code. There is no spin–orbit coupling, dispersion term, vibrational entropy or narrowing of the gap by vibrations.", "lab_check": {"result": "This kind missed most of the marks that were set before it was compared with measurements. Only its levels passed. The figures are HSE06's, mostly for Si, Ge and GaN, and no gate oxide or silicon nitride was checked.", "levels": "Passed in HSE06 and DD-r²SCAN, and missed in the other two. 55 of 57 were found, and missed by 0.13 eV on average (10% of the gap), and by up to 0.67. DD-r²SCAN's missed by 0.13, HISS's by 0.18 and r²SCAN's by 0.28. Differences within a host missed by 0.14 eV, which is 90% of their mean size, though those over 0.2 eV had the right sign in 93% of pairs. The only three in oxides (Ga₂O₃ and ZnO) were all about 0.4 eV too shallow (34 to 71% of their depth). HSE06's gaps of GaN and AlN are 8% too narrow, and the other hybrids' 5 to 16% too wide. Oxides' gaps may be further off.", "relaxation_energies": "Missed. 20 were too large by 0.17 eV on average (53% of the measured mean), as an offset and not a factor, and the other hybrids' were larger still. In GaN about 0.07 eV of that comes from how the measured ones are defined. Changes within a host were good to 28%, and those over 0.1 eV had the right sign in 96% of pairs. Ten phonon energies were 37% too low, largely as they leave out the ions beyond the cell.", "light": "Missed. All 16 energies were too low, by 0.45 eV on average (17%; DD-r²SCAN's missed by 12% and HISS's by 11%) and by up to 1.3 in ZnO, though changes over 0.2 eV within a host all had the right sign. Ten widths in GaN were within 11% on average, but their order was unreliable.", "cross_sections": "Missed badly. 30 of 44 got a value. The 16 that release under three times their relaxation energy were off by a median factor of 10, and by up to 10⁵. The other 14 were off by a median factor of about 6,000, and by up to 10¹⁰ or more, nearly all too low, as were all 7 at attractive centres.", "barriers": "Missed. The cross-sections' own had a value for only 11, which missed by 0.02 eV on average, or as much as their size. Of the 16 classical barriers on the curves, 8 were under 0.1 eV, and the rest were 0.12 to 2.3 eV. So a high barrier or a small cross-section here doesn't show that the real capture is slow."}, "known_error": "A random sample, of 69 levels of 25 defects, was repeated in HSE06 in a cell about twice as large, at one k-point. In gaps over 2 eV the levels moved by 0.3% of the gap on average, the relaxation energies by 1.5% of their mean and the barriers by 5% of theirs. In narrower gaps those were 1.3%, 7% and 27%, the last mostly in a few cases. Cross-sections typically moved under twofold, but at worst by over 10⁵ (in Ge). By the later, fuller set of those repeats, about one in nine distances between the minima, and one in seven Huang–Rhys factors, moved by 10% or more. Searching 26 crossings in all coordinates changed their barriers by about 20% of their mean, and lowered 5 by over 0.1 eV. In a small cell, VASP's HSE06 repeated 172 sums of the two relaxation energies to 0.3% of their mean in the wider gaps, and to 0.5% in the narrower. In one more it ended in another electronic state, and was 55% higher. A barrier that rests on an extended curve is rough. Searching 61 defects again, with three times the random moves, found a lower state at 7 of their 183 stable charges (4%).", "definitions": "Q is the mass-weighted distance along the straight line from the higher charge's minimum (x = 0) to the lower's (x = 1). A charge's relaxation energy is its energy at the other's structure above its own minimum. Its phonon energy is from the cell's curvature along Q about that minimum, and its Huang–Rhys factor counts the phonons in its relaxation. A barrier on the curves is the least classical energy at which the two states meet, with the carrier at its band's edge. Tunnelling or a crossing off the line can make a real activation energy far lower, and a repulsive centre's field adds to it. Marcus's is (released − λ)²/4λ, for the mean relaxation energy λ, where the two are within twofold. A capture is inverted if it releases more than the final charge's relaxation energy. Light's energies are vertical ones, between the level and that band's edge. They're given where they lie in the gap and both charges keep the carrier on the defect, and don't show that it glows. A width is at half height, for a Gaussian. It takes one vibration along the line for all those in the cell, and so is narrower than they would give wherever soft and stiff ones both take part. A cross-section is for direct capture by many phonons alone, into one final structure, and is the coefficient over √(3kT/m), with the density-of-states mass. It leaves out capture through excited or hydrogen-like states, other vibrations, Auger capture and light, so a real one can be far larger. The carrier is taken to be in its band, though many oxides trap holes by themselves. A host's atom between the sites, with an empty site beside it, has sometimes just swung aside by about 1 Å, with its bonds whole. A small v is a vacancy.", "notes_with_values_in_HSE06_unless_they_name_another_method": ["Some of these results are doubtful; see the notes after them."], "band_gap_eV": {"HSE06": 8.11, "DD-r²SCAN": 10.15, "HISS": 9.45, "r²SCAN": 7.15}, "level_above_valence_band_eV": {"HSE06": 0.21, "DD-r²SCAN": 1.25, "HISS": 0.7, "r²SCAN": -0.36}, "distance_between_the_minima_u½Å": {"HSE06": 2.1, "DD-r²SCAN": 2.24, "HISS": 2.24, "r²SCAN": 1.46}, "longest_move_of_an_atom_Å": {"HSE06": 0.2, "DD-r²SCAN": 0.22, "HISS": 0.22, "r²SCAN": 0.14}, "part_of_each_relaxation_energy_from_ions_beyond_the_cell_eV": 0.39, "states": [{"charge": 2, "net_spin_μB": 2, "structure_in_HSE06": "One Y lies 0.36 Å from a 6-fold site of Al, with 8 O at 2.07 to 2.99 Å. One Y lies 0.51 Å from a 6-fold site of Al, with 9 O at 2.04 to 2.91 Å. Those two atoms are 3.54 Å apart.", "relaxation_is_a_rough_one_from_an_extended_curve_in": "HSE06, DD-r²SCAN, HISS and r²SCAN", "relaxation_energy_eV": {"HSE06": 1.34, "DD-r²SCAN": 1.7, "HISS": 1.65, "r²SCAN": 0.52}, "phonon_energy_meV": {"HSE06": 44, "DD-r²SCAN": 49, "HISS": 49, "r²SCAN": 28}, "Huang_Rhys_factor": {"HSE06": 25.0, "DD-r²SCAN": 30.0, "HISS": 29.0, "r²SCAN": 8.0}}, {"charge": 1, "net_spin_μB": 1, "structure_in_HSE06": "One Y lies 0.35 Å from a 6-fold site of Al, with 8 O at 2.07 to 3.00 Å. One Y lies 0.51 Å from a 6-fold site of Al, with 9 O at 2.03 to 2.88 Å. Those two atoms are 3.56 Å apart.", "relaxation_energy_eV": {"HSE06": 1.52, "DD-r²SCAN": 1.92, "HISS": 1.91, "r²SCAN": 0.77}, "phonon_energy_meV": {"HSE06": 53, "DD-r²SCAN": 55, "HISS": 55, "r²SCAN": 50}, "Huang_Rhys_factor": {"HSE06": 25.0, "DD-r²SCAN": 32.0, "HISS": 31.0, "r²SCAN": 11.0}}], "electron_capture": {"reaction": "Y_Al–Y_Al(+2) + e⁻ → Y_Al–Y_Al(+1)", "centre": "attractive", "energy_released_eV": {"HSE06": 7.91, "DD-r²SCAN": 8.9, "HISS": 8.75, "r²SCAN": 7.51}, "barrier_rests_on_an_extended_curve_in": "HSE06, DD-r²SCAN, HISS and r²SCAN", "barrier_on_the_curves_eV": {"HSE06": "over 2.5", "DD-r²SCAN": "over 2.5", "HISS": "over 2.5", "r²SCAN": "over 2.5"}, "Marcus's_barrier_eV": {"HSE06": "over 2.5", "DD-r²SCAN": "over 2.5", "HISS": "over 2.5", "r²SCAN": "over 2.5"}, "emitted_light_eV": {"HSE06": 6.39, "DD-r²SCAN": 6.98, "HISS": 6.84, "r²SCAN": 6.74}, "its_width_at_0_K_eV": {"DD-r²SCAN": 0.79, "HISS": 0.79, "r²SCAN": 0.55}, "doubts_on_the_cross_section": "In HSE06 the capture releases over three times its relaxation energy, where one vibration gives far too little, and other routes usually take over. The coupling was taken at a minimum beyond the stretch over which the curves follow one orbital, so it may be another orbital's. An attractive centre often captures much faster through its hydrogen-like states.", "direct_multiphonon_cross_section_at_300_K_cm²": {"HSE06": "under 1e-24", "DD-r²SCAN": "under 1e-24", "HISS": "under 1e-24", "r²SCAN": "under 1e-24"}, "in_HSE06": {"coupling_eV_per_u½Å": 0.027, "coupling_taken_at": "Y_Al–Y_Al(+2)", "Sommerfeld_factor_at_300_K": 20.0}}, "hole_capture": {"reaction": "Y_Al–Y_Al(+1) + h⁺ → Y_Al–Y_Al(+2)", "centre": "repulsive", "energy_released_eV": {"HSE06": 0.21, "DD-r²SCAN": 1.25, "HISS": 0.7, "r²SCAN": -0.36}, "barrier_rests_on_an_extended_curve_in": "HSE06, DD-r²SCAN and r²SCAN", "barrier_on_the_curves_eV": {"DD-r²SCAN": 0.04}, "Marcus's_barrier_eV": {"HSE06": 0.26, "DD-r²SCAN": 0.04, "HISS": 0.16, "r²SCAN": 0.39}, "absorbed_light_that_frees_the_carrier_eV": {"HSE06": 1.72, "DD-r²SCAN": 3.17, "HISS": 2.61, "r²SCAN": 0.41}, "doubts_on_the_cross_section": "The coupling was taken at a minimum beyond the stretch over which the curves follow one orbital, so it may be another orbital's.", "direct_multiphonon_cross_section_at_300_K_cm²": {"HSE06": 1.2e-22, "DD-r²SCAN": 5.1e-19, "HISS": 6.7e-21, "r²SCAN": "under 1e-24"}, "its_range_among_the_hybrids_in_decades": 3.6, "in_HSE06": {"coupling_eV_per_u½Å": 0.0098, "coupling_taken_at": "Y_Al–Y_Al(+2)", "Sommerfeld_factor_at_300_K": 0.0013, "coefficient_at_300_K_cm³_per_s": 9.9e-16, "cross_section_cm²": {"150 K": "under 1e-24", "450 K": 2.6e-21}, "its_activation_energy_near_300_K_eV": 0.21}}, "agreement_between_methods": {"the_level_lies": {"in the gap's lower half": "HSE06, DD-r²SCAN and HISS", "outside the gap": "r²SCAN"}, "the_lower_barrier_on_the_curves_is": {"the hole's": "HSE06, DD-r²SCAN, HISS and r²SCAN"}, "the_electron's_capture_is": {"inverted": "HSE06, DD-r²SCAN, HISS and r²SCAN"}, "the_hole's_capture_is": {"not inverted": "HSE06, DD-r²SCAN, HISS and r²SCAN"}, "range_of_λ_among_the_hybrids_as_percent_of_its_mean": 23}, "atoms_in_HSE06": {"orbital_that_takes_the_carrier": "By Löwdin's projections at x = 0.5 and one k-point, which can make like atoms differ, it has 48% on O14 (mostly p), 16% on O6 (mostly p) and 10% on O16 (mostly p), and 19% on the half of the atoms that is furthest from the defect.", "bonds_and_near_distances_that_change_most_Å_from_+2_to_+1": ["O14–Al1 2.378 → 1.997", "O14–Al3 1.929 → 1.811", "Al1–O12 1.796 → 1.907", "Al2–O15 1.868 → 1.977", "O2–Y1 2.890 → 2.987", "O13–Y1 3.196 → 3.115"], "columns": "atom | place at x = 0, in Å from the defect's middle | move to x = 1, in Å | moments at x = 0 and 1, in μB | Bader charges likewise", "nearest_atoms": ["Y1 | 0.01 -1.33 -1.16 | -0.07 0.00 -0.01 | 0.03 0.02 | 2.23 2.22", "Y2 | -0.01 1.33 1.16 | -0.01 0.02 0.00 | 0.01 0.00 | 2.21 2.20", "O1 | 0.87 3.13 1.51 | 0.01 0.01 0.00 | 0.00 0.00 | -1.64 -1.64", "O2 | 1.03 -0.43 1.38 | 0.00 0.05 0.05 | 0.01 0.00 | -1.64 -1.64", "O3 | -2.04 1.25 1.54 | 0.00 -0.01 0.01 | 0.00 0.00 | -1.65 -1.65", "O4 | -1.08 -3.01 -0.64 | -0.01 -0.03 -0.01 | 0.00 0.00 | -1.64 -1.65", "O5 | -1.00 0.47 -0.66 | -0.01 0.03 0.00 | 0.26 0.27 | -1.39 -1.38", "O6 | 2.07 -1.65 -0.64 | -0.14 0.09 -0.02 | 0.14 0.00 | -1.56 -1.65", "O7 | 0.69 -0.07 -2.90 | -0.01 0.01 -0.01 | 0.00 0.00 | -1.67 -1.67", "O8 | 0.75 -2.69 -2.87 | -0.01 0.00 0.00 | 0.01 0.01 | -1.67 -1.67", "O9 | -1.54 -1.42 -2.86 | -0.02 -0.01 -0.03 | 0.01 0.00 | -1.67 -1.67", "O10 | 1.46 1.24 -0.72 | -0.01 0.04 0.00 | 0.00 0.00 | -1.67 -1.67", "O11 | -0.79 2.70 -0.80 | 0.00 0.01 0.00 | 0.56 0.55 | -1.20 -1.20", "O12 | 0.64 -2.95 1.48 | 0.06 0.00 -0.03 | 0.00 0.00 | -1.73 -1.72", "O13 | -3.14 -1.52 -0.69 | 0.01 0.00 -0.01 | 0.00 0.00 | -1.72 -1.72", "Al1 | 2.30 -2.83 0.79 | 0.13 0.02 -0.14 | 0.01 0.00 | 2.58 2.59", "O14 | 4.00 -2.85 -0.87 | -0.10 -0.01 0.17 | 0.63 0.00 | -1.14 -1.72", "Al2 | 4.80 -1.33 -1.60 | -0.06 -0.11 0.07 | 0.01 0.00 | 2.59 2.59", "Al3 | 4.79 -4.22 0.23 | -0.02 0.04 -0.06 | 0.01 0.00 | 2.59 2.59", "O15 | 5.46 -0.13 -2.87 | 0.00 -0.03 0.02 | 0.00 0.00 | -1.73 -1.72", "O16 | 5.46 -2.68 -2.84 | 0.01 0.00 -0.01 | 0.10 0.00 | -1.64 -1.72"]}, "curves_in_HSE06": {"columns": "x | Q in u½Å | the cell's energy in eV above its own minimum, of Y_Al–Y_Al(+2) | of Y_Al–Y_Al(+1). Brackets mark a point that the curve leaves out, as one charge's electrons are changing their state there or before it, and a dash one that wasn't obtained.", "points": ["-1.50 | -3.14 | 2.605 | –", "-1.11 | -2.33 | 1.406 | –", "-0.74 | -1.55 | 0.609 | –", "-0.38 | -0.80 | 0.158 | (1.428)", "0.00 | 0.00 | 0.000 | (1.121)", "0.25 | 0.52 | 0.062 | 0.731", "0.50 | 1.05 | 0.228 | 0.340", "0.75 | 1.57 | (0.433) | 0.089", "1.00 | 2.10 | (0.543) | 0.000", "1.32 | 2.76 | (0.715) | 0.162", "1.60 | 3.36 | (1.167) | 0.631", "1.87 | 3.93 | (1.957) | 1.441", "2.13 | 4.46 | (3.151) | 2.655"]}, "host_crystal": {"primitive_cell_Å": ["-4.7596 0.0000 0.0000", "2.3798 -4.1219 0.0000", "-2.3798 1.3740 4.3321"], "supercell_matrix": [[-2, -3, -1], [0, 2, -1], [3, 0, -1]], "nearest_image_Å": 12.7, "means_over_directions_in_r²SCAN": {"optical_permittivity": 3.1, "static_permittivity": 10.1, "mean_longitudinal_optical_phonon_meV": 108}, "masses_of_one_band_and_valley_in_HSE06": {"electron": {"density_of_states": 0.38, "harmonic_mean": 0.38}, "hole": {"density_of_states": 2.1, "harmonic_mean": 0.9}}}, "notes_on_the_results": {"notes_with_values_in_HSE06_unless_they_name_another_method": ["In HSE06 the carrier changes its orbital on the defect between the minima. The curves keep to one orbital, so barriers beyond that change are less sure.", "In r²SCAN the level lies outside the gap, so one of the two charges would give up its carrier to a band.", "In r²SCAN part of the carrier's orbital lies far from the defect's middle, so its values may depend on the cell's size."]}, "run_times": ["HSE06 relaxation and search for lower electronic states in our DFT code, 3 runs (190 atoms): 24 to 36 s each on one H100.", "HSE06 in our DFT code: both charges' relaxations, the points of both curves, and the searches for lower electronic states (190 atoms): 189 s on one H100.", "HSE06 relaxation of the perfect supercell, and band edges in the primitive cell, in our DFT code (190 atoms): 22 s on one H200.", "HSE06 electron–phonon couplings with the band edges in our DFT code (190 atoms): 77 s on one H100.", "DD-r²SCAN in our DFT code: both charges' relaxations, the points of both curves, and the searches for lower electronic states (190 atoms): 310 s on one H100.", "DD-r²SCAN relaxation of the perfect supercell, and band edges in the primitive cell, in our DFT code (190 atoms): 14 s on one H200.", "HISS in our DFT code: both charges' relaxations, the points of both curves, and the searches for lower electronic states (190 atoms): 278 s on one H100.", "HISS relaxation of the perfect supercell, and band edges in the primitive cell, in our DFT code (190 atoms): 28 s on one H200.", "r²SCAN in our DFT code: both charges' relaxations, the points of both curves, and the searches for lower electronic states (190 atoms): 860 s on 32 vCPUs (Intel Xeon 6975P-C).", "r²SCAN relaxation of the perfect supercell, and band edges in the primitive cell, in our DFT code (190 atoms): 12 s on 32 vCPUs (AMD EPYC)."]}